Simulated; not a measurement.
{"formula": "YF3", "space_group": "Pnma", "property": "relaxed structure and ground state", "method": {"name": "r²SCAN", "program": "ABINIT 10.8.3", "in_general": "The crystal is relaxed with density functional theory in ABINIT, a plane-wave PAW code, using r²SCAN, a meta-GGA functional, with spin. DFT starts from a learned potential's guess (PET-MAD or PET-OMat) where that lies near the starting structure, and from the starting structure too where the guess goes far. A few collinear magnetic orders are tried wherever a moment survives, and the relaxation keeps the starting symmetry unless such an order lowers it. All this is at 0 K, for perfectly ordered crystals, without zero-point energy, spin–orbit coupling, a Hubbard U or long-range dispersion forces. ABINIT's PAW files are the JTH set, which was made with PBE.", "caveats": ["With this program's PAW files, the formation energies of some oxides, nitrides and fluorides lay 0.04 to 0.07 eV per atom from another program's in tests."]}, "structure": {"cell": {"a": 6.373, "b": 6.86, "c": 4.377}, "sites": [["Y", "4c", 0.1311, 0.25, 0.062], ["F", "4c", 0.4772, 0.25, 0.9112], ["F", "8d", 0.1652, 0.5631, 0.8791]], "relaxed_in": "r²SCAN", "starting_structure": "a measured one from the Crystallography Open Database", "before_relaxation": {"space_group": "Pnma", "cell": {"a": 6.353, "b": 6.85, "c": 4.393}, "sites": [["Y", "4c", 0.134, 0.25, 0.059], ["F", "4c", 0.472, 0.25, 0.899], ["F", "8d", 0.165, 0.56, 0.863]]}}, "values": {"volume_Å3_per_atom": 11.96, "density_g_per_cm3": 5.06, "formation_energy_eV_per_atom": -4.491, "band_gap_eV": 8.68, "least_direct_gap_eV": 8.68, "magnetic_order": "none"}, "measured": ["Measured at an unlisted temperature: a = 6.353 Å, b = 6.850 Å and c = 4.393 Å (Zalkin and Templeton, Journal of the American Chemical Society 75, 2453, 1953; COD 4124705). The relaxed volume is 0.1% larger. In the measured cell, the relaxed fractional coordinates put every atom within 0.08 Å of its measured place."], "notes_on_the_results": {"notes": ["Relaxed YF₃: space group Pnma, 16 atoms in the primitive cell, 11.96 Å³ per atom, 5.06 g/cm³", "Neighbours: Y has 9 F (3 at 2.29, 5 at 2.30 and 1 at 2.51 Å). F1 has 3 Y (1 at 2.29, 1 at 2.30 and 1 at 2.51 Å). F2 has 3 Y (1 at 2.29 and 2 at 2.30 Å). The shortest Y–Y distance is 3.59 Å.", "Formation energy: −4.491 eV per atom, from hcp Y (space group P6_3/mmc, ferromagnetic in r²SCAN, unlike the real metal; the moments lower it by about 40 meV per atom) and F₂ molecules.", "Magnetism: no moments survive from a start with parallel spins.", "Band gap (r²SCAN): 8.68 eV, direct, at a point near k = (0, 0, 0.48). Here k is in the reciprocal axes of the conventional cell."]}, "run_times": {"this_calculation": ["ABINIT, r²SCAN single point, 2 runs (16 atoms): 4.0 min (120 k-points) and 4.1 min (24 k-points, spin-polarised, light settings) on 16 vCPUs (AMD EPYC).", "The learned potential PET-OMat, finite-difference Hessian to precondition DFT's relaxation (16 atoms): 8 s on 4 vCPUs (AMD EPYC).", "ABINIT, r²SCAN relaxation (16 atoms, 24 k-points, 2 steps): 5.2 min on 16 vCPUs (AMD EPYC).", "ABINIT, r²SCAN single point with band energies (16 atoms, 48 k-points, bands at 121 k-points): 6.4 min on 16 vCPUs (AMD EPYC).", "Together these used 5.2 vCPU-hours."]}}